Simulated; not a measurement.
{"formula": "C14H10O5", "space_group": "C2/c", "property": "Bader charges", "method": {"name": "r²SCAN+rVV10, with Bader's analysis of the density", "program": "our DFT code", "known_error": "In our tests on over 100 crystals, our DFT code's and VASP's mean charges of an element differed by 0.01 e in the median, and by about 0.3 e at most, in perchlorates, where our DFT code's match a calculation with all the electrons."}, "notes": ["Sites are numbered by element in the order of the structure's list, and are given only where an element's atoms differ by 0.05 e or more.", "A Bader charge is not an oxidation state: in a salt it's usually smaller, and in an alloy it also counts how the atoms share the space.", "Our own script averages the atoms' charges, and gives any maximum of the density on a bond between two like atoms of a non-metal or metalloid to those atoms.", "The remaining notes are on the crystal's structure and ground state.", "In a crystal of molecules, the gap in r²SCAN+rVV10 was typically 35 to 45% narrower than by G₀W₀ in our tests."], "structure": {"cell": {"a": 13.093, "b": 6.597, "c": 13.33, "beta": 104.22}, "sites": [["C", "8f", 0.0536, 0.2417, 0.0695], ["C", "8f", 0.067, 0.4752, 0.704], ["C", "8f", 0.0962, 0.4342, 0.1195], ["C", "8f", 0.1122, 0.2917, 0.7442], ["C", "8f", 0.1724, 0.4687, 0.5789], ["C", "8f", 0.184, 0.1958, 0.6995], ["C", "8f", 0.2159, 0.2853, 0.6176], ["H", "8f", 0.0451, 0.0275, 0.4391], ["H", "8f", 0.091, 0.2255, 0.8106], ["H", "8f", 0.1967, 0.456, 0.0163], ["H", "8f", 0.2164, 0.0512, 0.73], ["H", "8f", 0.2244, 0.2862, 0.4137], ["O", "4e", 0, 0.4232, 0.25], ["O", "8f", 0.0212, 0.1545, 0.3968], ["O", "8f", 0.0882, 0.8296, 0.4984]], "relaxed_in": "r²SCAN+rVV10", "starting_structure": "a measured one from the Crystallography Open Database"}, "values": {"mean_charges_e": {"C": 0.3, "H": 0.2, "O": -1.23}, "charges_of_unlike_sites_e": {"C1": 1.66, "C2": 0.51, "C3": 0.0, "C4": -0.01, "C5": -0.03, "C6": -0.03, "C7": -0.02, "H1": 0.66, "H2": 0.1, "H3": 0.1, "H4": 0.08, "H5": 0.07, "O1": -1.17, "O2": -1.22, "O3": -1.26}, "mean_basin_volumes_Å3": {"C": 9.9, "H": 5.3, "O": 16.5}}, "ground_state": {"method": "r²SCAN+rVV10", "program": "our DFT code", "energy_above_hull_meV_per_atom": 220, "magnetic_order": "none"}, "notes_on_the_results": {"notes": ["The remaining notes are on the crystal's structure and ground state.", "Its volume ends 8% smaller than in the measured structure from which it began. The calculation leaves out thermal and zero-point expansion."]}, "run_times": {"this_property": ["Our DFT code, r²SCAN+rVV10 single point with Bader charges (58 atoms, 72 k-points): 31 s on 16 vCPUs (Intel Xeon)."]}}